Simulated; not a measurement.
{"formula": "Sc4TiIn3", "space_group": "I4/mmm", "property": "plasma frequency and Fermi velocity", "method": {"name": "r²SCAN", "program": "The DFT code and BoltzTraP2 26.3.1", "known_error": "In our tests on 28 metals, its plasma frequencies missed the measured ones by 13% in the median and were mostly too high, most of all in the magnets Fe and FeSn, at 1.7 and 2.6 times the measured."}, "notes": ["BoltzTraP2 interpolated the bands from 72 irreducible k-points. The sums over the Fermi surface are at 300 K, without spin–orbit coupling. The plasma frequency is Drude's, unscreened. All electrons are taken to have one mean free path λ, which isn't calculated. Correlations that make electrons heavier are left out.", "These are the figures of the magnetic order that is given, and can change much with that order.", "The remaining notes are on the crystal's structure and ground state.", "r²SCAN can give a metal moments that are too large, or that the real one lacks, and can choose the wrong order."], "caution": "The crystal's structure or ground state is in some doubt; see the notes after the results.", "structure": {"cell": {"a": 4.95, "c": 14.412}, "sites": [["Sc", "8g", 0, 0.5, 0.1247], ["Ti", "2a", 0, 0, 0], ["In", "2b", 0, 0, 0.5], ["In", "4e", 0, 0, 0.2438]], "relaxed_in": "r²SCAN", "starting_structure": "a calculated one from the Alexandria database"}, "values": {"plasma_frequency_eV": 1.9, "rms_fermi_velocity_1e5_m_per_s": 2.41, "resistivity_times_mean_free_path_1e-16_ohm_m2": 36.4, "lowest_plasma_frequency_eV": 1.21, "highest_plasma_frequency_eV": 2.17, "resistivity_times_mean_free_path_along_best_axis_1e-16_ohm_m2": 29.3, "resistivity_times_mean_free_path_along_worst_axis_1e-16_ohm_m2": 71.1}, "ground_state": {"method": "r²SCAN", "program": "dft", "energy_above_hull_meV_per_atom": 6, "magnetic_order": "antiferromagnetic", "kind_of_order_is_decided_in_this_method": false}, "notes_on_the_results": {"notes": ["The plasma frequency is 2.17 eV in the ab plane and 1.21 along c, with a root mean square of 1.90. On their own k-mesh, these sums have 0.52 states per eV and atom at the Fermi level.", "The resistivity times λ is 29.3 × 10⁻¹⁶ Ω m² in the ab plane and 71.1 along c, with a harmonic mean of 36.4.", "The remaining notes are on the crystal's structure and ground state.", "The magnetic order is undecided, since the lowest states are too close to rank with confidence."]}, "run_times": {"this_property": ["r²SCAN single point with band energies, 3 runs (16 atoms, 256 k-points, spin-polarised): from 18 s (bands at 30 k-points) to 55 s (bands at 320 k-points) on 16 vCPUs (AMD EPYC), summing to 97 s.", "BoltzTraP2, band interpolation and Boltzmann transport, 2 runs (16 atoms, 14 bands): 3 s (30 irreducible k-points) and 3 s (72 irreducible k-points) on 4 vCPUs (AMD EPYC).", "Together these used 26 vCPU-minutes."]}}